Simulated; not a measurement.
{"series": "Knocking atoms off a rearranged form of amorphous InGaZnO₄ with OH, then modified (OH replaced by F: 4 in the cell, or 3.4 per nm²), along the normal", "what_changes": "the kicked atoms", "about": "These values are gathered from the members' own records, and the series may have further members that aren't given here. A pair of members is compared in the methods that have both. The methods disagree on it if two put it in opposite orders, each by more than any stated margin, and it's otherwise too close to tell if one is within that margin. Signs are counted likewise. A percentage is null where the mean size is within the margin. Agreement between methods doesn't show that they're right.", "quantities": [{"quantity": "the least kick that takes it off, in eV", "methods_and_checks": ["Molecular dynamics in r²SCAN in VASP, on few k-points, with each threshold found to within 3%. Where surfaces are compared, each has one site, chosen for its few bonds to the host, and beside a foreign atom if any is. It needn't be the easiest site. A group's atoms all get the same velocity, and the threshold for a recoil of just one of them could be quite different. A sample was searched again in other functionals. Three thresholds in r²SCAN were checked against electron-beam damage. A threshold's largest part is the energy to free an atom, which was checked by 24 elements' cohesive energies, without zero-point or spin–orbit terms. In r²SCAN those are a mean of 0.36 eV (6%) off, and the differences between elements 0.51 eV (25%), of which 94% have the right sign. The three thresholds meet the marks that were set beforehand, and those differences miss theirs, of 20%. Neither check has a surface of this sort, so it's unchecked."], "members": [{"member": "GaF from atom 71, with 4 bonds to In and O", "note": "Its own record lists doubts.", "r²SCAN": 19.0}, {"member": "InF from atom 69, with 5 bonds to F and O", "note": "InF₂(OH) leaves. After a weaker kick it comes back while moving fast sideways, and might then bounce off. Its own record lists doubts.", "r²SCAN": 8.75}]}, {"quantity": "the frozen removal energy, in eV", "methods_and_checks": ["In VASP, on few k-points. The energy to take the kicked atoms far away with every atom frozen, theirs and the slab's, as single points on the r²SCAN structure. The slab and the free atoms are each neutral, and each the lowest that a few starting spins led to. The other methods start from r²SCAN's electronic states, and only rVV10 has long-range dispersion. Nothing relaxes, so it's more than a desorption energy. It can't be measured."], "members": [{"member": "GaF from atom 71, with 4 bonds to In and O", "note": "Its own record lists doubts.", "r²SCAN": 9.22, "r²SCAN+rVV10": 9.52, "PBEsol": 8.91, "RPBE": 7.23, "HSE06": 9.23}, {"member": "InF from atom 69, with 5 bonds to F and O", "note": "Its own record lists doubts.", "r²SCAN": 8.19, "r²SCAN+rVV10": 8.53, "PBEsol": 7.72, "RPBE": 6.03, "HSE06": 8.35}], "agreement": {"margin": 0.1, "all methods": {"on_each_member's_sign": {"agree": 2, "disagree": 0}, "on_each_pair's_order": {"agree": 1, "disagree": 0}}, "r²SCAN+rVV10 against r²SCAN": {"on_each_member's_sign": {"agree": 2, "disagree": 0}, "on_each_pair's_order": {"agree": 1, "disagree": 0}, "mean_difference": 0.32, "mean_absolute_difference_as_percent_of_the_mean_size": 3.7, "mean_absolute_difference_in_changes_between_members_as_percent_of_their_mean_size": 3.9}, "PBEsol against r²SCAN": {"on_each_member's_sign": {"agree": 2, "disagree": 0}, "on_each_pair's_order": {"agree": 1, "disagree": 0}, "mean_difference": -0.39, "mean_absolute_difference_as_percent_of_the_mean_size": 4.5, "mean_absolute_difference_in_changes_between_members_as_percent_of_their_mean_size": 15.5}, "RPBE against r²SCAN": {"on_each_member's_sign": {"agree": 2, "disagree": 0}, "on_each_pair's_order": {"agree": 1, "disagree": 0}, "mean_difference": -2.07, "mean_absolute_difference_as_percent_of_the_mean_size": 23.8, "mean_absolute_difference_in_changes_between_members_as_percent_of_their_mean_size": 16.5}, "HSE06 against r²SCAN": {"on_each_member's_sign": {"agree": 2, "disagree": 0}, "on_each_pair's_order": {"agree": 1, "disagree": 0}, "mean_difference": 0.085, "mean_absolute_difference_as_percent_of_the_mean_size": 1.0, "mean_absolute_difference_in_changes_between_members_as_percent_of_their_mean_size": 14.6}}}]}